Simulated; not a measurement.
{"formula": "SrPdCu", "space_group": "Imma", "property": "optical response and colour of a metal", "method": {"name": "r²SCAN", "program": "dft", "known_error": "In our tests on 21 metals, its reflectance near 633 nm missed the measured one by 4 percentage points in the median, but by 19 to 28 in copper, TiN and AuAl₂, and in an earlier test by 38 in VN."}, "notes": ["The spectrum is that of independent particles, without local fields or spin–orbit coupling. The free electrons' damping isn't calculated, but taken as 0.1 eV. The transitions between bands are smeared by 0.1 eV, and their lifetimes, which would smooth peaks and dips, are left out.", "A reflectance is a flat surface's at normal incidence, and the colour is that of its mirror reflection in daylight. They and ε are means over polarisations. The film is free-standing and has that mean ε, and the sunlight is AM1.5G. The sphere is far smaller than the wavelength, and a value for a range is a mean over photon energy.", "r²SCAN puts the filled d bands of Cu too high, so any transitions from them begin too low, in a true metal by some tenths of an eV.", "The lowest plasmon is taken as the first energy at which ε₁ rises through zero with an ε₂ under 2, or under 5 if that zero is sharp. The strongest peak of energy loss can lie far higher."], "values": {"unscreened_plasma_energy_of_free_electrons_eV": 3.7, "least_unscreened_plasma_energy_over_polarisations_eV": 3.6, "polarisation_of_plasmon_and_onset": "none, as they are those of the mean ε", "lowest_plasmon_eV": 7.9, "interband_onset_eV": null, "reflectance_percent": {"450 nm": 51, "550 nm": 55, "633 nm": 54, "650 nm": 53}, "permittivity_at_633_nm": {"ε1": -3.0, "ε2": 16}, "interband_ε2": {"0.5 eV": 26, "0.75 eV": 37, "1 eV": 53, "1.25 eV": 39, "1.5 eV": 19, "2 eV": 16, "3 eV": 8.7, "5 eV": 5.6}, "plasmonic_quality_−ε1/ε2_at_633_nm": 0.18, "colour_CIELAB": {"L*": 79, "a*": -1, "b*": 4, "C*": 4}, "sunlight_absorbed_by_an_opaque_piece_percent": 40, "daylight_through_a_10_nm_film_percent": 31, "width_of_hyperbolic_range_eV": 0.0, "absorption_of_a_small_sphere_in_water_um2_per_um3": {"400 to 700 nm": 23, "700 to 1350 nm": 5.4}, "mean_interband_ε2_from_800_to_2500_nm": 37}, "structure": {"cell": {"a": 5.289, "b": 5.71, "c": 7.712}, "sites": [["Sr", "4e", 0, 0.25, 0.6229], ["Pd", "4a", 0, 0, 0], ["Cu", "4c", 0.25, 0.25, 0.25]], "relaxed_in": "r²SCAN", "starting_structure": "a calculated one from the Alexandria database"}, "ground_state": {"method": "r²SCAN", "program": "dft", "energy_above_hull_meV_per_atom": 45, "magnetic_order": "none"}, "notes_on_the_results": {"notes": ["The free electrons' plasma energy is 3.70 eV (3.9 along a, 3.6 along b and 3.7 along c). The mean ε₁ first rises through zero at 0.58 eV, but with an ε₂ of 34 that is too damped to count as a plasmon. The lowest zero that is sharp, or has little loss, is the plasmon at 7.90 eV. By axis, the lowest plasmons are: none under 8 eV (a zero at 0.57 eV is too damped) along a, 7.45 eV (a zero at 0.61 eV is too damped) along b and 7.88 eV (a zero at 0.56 eV is too damped) along c.", "Up to 8 eV, the mean ε₂ of the transitions between bands has a local peak of 53 at 1.0 eV. It is already over 1 at 0.3 eV, the lowest energy that is looked at, so no onset is given. A clear window, in which it stays under 1 just above the plasmon, is looked for only where the plasmon lies under 5 eV.", "At 633 nm, depending on the polarisation, it reflects 48% along a, 56% along b and 58% along c, a contrast of 10 points.", "The absorption of a small sphere of it in water has no strong, clear peak between 0.5 and 5 eV, but rises to 84 μm² per μm³ by 5 eV. The sphere's plasmon needs ε₁ near −3.5 and a small ε₂.", "From 7.45 eV to 8 eV, the highest that is looked at, ε₁ is negative for one polarisation and positive for another, and that is the widest of several such stretches. But to count as hyperbolic it has to be larger in size than ε₂ in both, and no such range is 0.05 eV wide. Within that stretch it comes nearest at 7.96 eV, where ε is −0.27 + 1.5i along a, 0.31 + 1.9i along b and 0.13 + 1.6i along c."]}, "run_times": {"this_property": ["r²SCAN single point with independent-particle optics (6 atoms, 8×8×8 k-mesh, 103 bands, k·p interpolation between the k-points): 99 s on 4 vCPUs (Intel Xeon 6975P-C)."]}}